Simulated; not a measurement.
{"material": "amorphous SiO₂/largely crystalline HfO₂ with an oxide layer of 50% Al and 50% Ga", "family": "dipole layers between amorphous silica and largely crystalline hafnia", "design": {"dopant": "Ga", "codopant": "Al", "share": 50}, "added_cations_1e14_per_cm2": {"Al": 3.63, "Ga": 3.63}, "method": "Learned potentials made this structure. NEP89 quenched the two films, and PET-MAD relaxed them, and then, with every mass set to 25 u, melted the middle of the stack at 5000 K, held it at 3200 K for 4.5 ps, cooled it to 1400 K in 9 ps and then to 100 K, and relaxed it. r²SCAN at 500 eV (PAW, Γ point, dipole correction) then relaxed it for up to 12 steps, towards 0.12 eV/Å. Atoms tagged 0 stayed where the potentials put them, and those tagged 2 moved as one body. The undoped stacks' and crystalline oxides' values were calculated beforehand in the DFT code, with the same PAW files. A threshold shift is the vacuum step of a blank, which is the same stack with a layer of HfO₂, less this stack's.", "check_against_measurements": "This method missed its check: for six elements, differences between mean shifts were 0.32 V off, where 0.25 was allowed and predicting no change gives 0.44. That supports a large change's direction, and not its size. The other quantities are unchecked. Measured with Al alone, in other stacks: +40 mV for each 10¹⁴/cm² (Suarez-Segovia et al., IEEE Electron Device Letters), and +0.12 V for 0.56 nm of its oxide (Zheng et al., IEEE Transactions on Electron Devices, 2022). No measured shift was compared for Ga.", "limits": "There is no silicon channel, gate metal or fixed charge, and the layer was put at the interface by hand. The potentials have no explicit long-range electrostatics. PET-MAD's energies favour large dipoles more than r²SCAN's do, so it probably exaggerates differences between layers. The slab's free faces can set its gap. The melt's height is fixed by an assumed volume for each oxide, which the added thickness mostly repeats.", "note": "This is one small glass. Its step scatters from glass to glass by 0.6 to 1.2 V, depending on the layer, so only the mean of many is a prediction. A state's shares are as the DFT code divides it among the atoms, and another division would give other shares.", "zero_of_the_shifts": "The blank only adds HfO₂ to HfO₂, which should shift nothing, yet its vacuum step lies 0.26 ± 0.05 V from that of the stack with no layer, for an unknown cause. So the zero of these shifts is unsure by about that much, and those from the blank were mostly more negative than the measured ones.", "threshold_shift_of_all_cells_V": {"mean": 0.173, "standard_error": 0.076, "cells": 128, "mean_from_the_stack_with_no_layer": 0.437}, "r2SCAN": {"vacuum_step_hafnia_less_silica_eV": -0.908, "slab_gap_eV": 3.385, "highest_filled_state_shares": {"O": 0.96, "Si": 0.0, "Hf": 0.04, "Al": 0.0, "Ga": 0.0}, "lowest_empty_state_shares": {"O": 0.47, "Si": 0.02, "Hf": 0.24, "Al": 0.01, "Ga": 0.25}, "threshold_shift_V": 0.174, "largest_force_left_eV_per_angstrom": 0.114, "dopants": {"Al": {"effective_coordination_number": 4.21, "oxygen_bond_angstrom": 1.783, "share_of_its_oxygens_on_Si": 0.36, "share_of_its_oxygens_on_Hf": 0.64}, "Ga": {"effective_coordination_number": 4.27, "oxygen_bond_angstrom": 1.9, "share_of_its_oxygens_on_Si": 0.38, "share_of_its_oxygens_on_Hf": 0.81}}, "Si_O_Si_bridges": 41, "oxygens_on_one_Si": 14, "O_O_bonds": 0}, "structure_from_the_learned_potentials": {"cell_angstrom": [10.5, 10.5, 29.0], "elements": "O O Si O O O O O O O Si O O O Si Si O O Si Si O O Si Si O O Si O Si Si O Si Si Si Si Si O Si Si O Si O Si O O O O O Si O O O O O O Si O O O O O O O Si O O Si O O O O O O Hf Hf Hf O O O Hf O O O O O Hf O O O Hf Hf Hf O O O Hf O O O O O Hf O O O O O O O Hf O O O O Hf O Hf O O Hf Hf O O O Hf O O O O O Hf O Hf Hf Hf Hf O Hf O O O Hf O Hf O O Al O Ga O Ga Al O O Ga Ga Al O O O O O O Al", "tags": "10100010110100101111011010000011100011111111101011110000100000100001011122112221211122111112122221211212212122121111121221112222222111121112222111111111111111111111", "positions_angstrom": [[8.787, 8.732, 10.353], [10.096, 2.97, 6.368], [3.23, 9.902, 13.271], [10.276, 7.886, 8.491], [8.275, 9.634, 7.848], [0.673, 5.413, 7.61], [8.068, 4.705, 10.759], [6.567, 9.819, 5.703], [1.035, 6.25, 10.061], [5.379, 0.405, 10.757], [7.968, 6.648, 6.717], [7.77, 6.775, 15.636], [10.433, 0.871, 7.912], [6.603, 4.826, 8.709], [7.935, 8.849, 11.725], [10.237, 1.318, 6.358], [1.72, 5.042, 12.413], [4.596, 4.156, 13.466], [5.283, 1.866, 11.506], [0.888, 10.178, 11.498], [8.426, 7.992, 5.861], [2.55, 4.201, 10.045], [5.082, 5.64, 12.898], [3.906, 7.888, 8.267], [4.321, 9.154, 12.384], [9.047, 0.356, 5.733], [1.273, 0.52, 8.743], [5.052, 3.951, 6.887], [8.095, 9.594, 6.235], [8.754, 8.41, 8.8], [5.537, 5.52, 11.322], [5.064, 9.308, 10.94], [3.1, 2.691, 9.958], [2.573, 0.771, 6.204], [4.541, 2.48, 7.338], [5.128, 10.182, 6.368], [2.247, 0.151, 12.264], [8.898, 1.278, 11.89], [10.485, 10.442, 16.526], [0.991, 6.14, 18.721], [6.501, 4.564, 10.356], [8.039, 10.427, 12.149], [1.317, 4.879, 10.87], [4.209, 8.584, 9.746], [0.023, 3.918, 11.096], [2.347, 10.496, 7.639], [5.732, 1.806, 13.061], [4.578, 6.407, 8.118], [9.162, 3.588, 10.301], [8.558, 2.101, 10.53], [6.438, 8.512, 11.19], [6.08, 3.051, 10.744], [7.896, 7.128, 8.286], [5.435, 1.147, 7.05], [3.135, 2.264, 6.542], [9.962, 4.317, 7.33], [10.456, 0.954, 11.696], [4.354, 2.448, 8.945], [2.32, 7.533, 8.028], [6.473, 6.124, 6.36], [8.878, 5.3, 6.607], [1.109, 0.936, 5.523], [0.302, 8.944, 12.328], [0.96, 6.769, 8.503], [9.624, 3.639, 8.777], [4.681, 8.892, 7.253], [5.628, 5.337, 7.51], [1.83, 1.837, 9.479], [3.78, 10.468, 5.444], [3.697, 2.29, 11.41], [8.74, 2.3, 13.098], [1.114, 9.914, 9.915], [5.849, 5.595, 21.545], [7.104, 2.093, 23.127], [8.159, 4.776, 16.175], [3.684, 2.037, 19.003], [8.572, 5.597, 21.732], [5.85, 2.093, 21.545], [5.812, 0.344, 23.502], [5.3, 2.689, 14.787], [5.81, 7.35, 23.501], [3.41, 3.019, 15.364], [3.728, 0.408, 14.458], [8.874, 10.392, 16.766], [0.557, 3.845, 23.493], [9.688, 7.345, 22.02], [9.941, 5.064, 17.053], [9.892, 0.307, 19.755], [4.714, 9.031, 17.709], [4.622, 10.255, 16.169], [10.233, 2.132, 19.047], [7.106, 9.092, 23.127], [9.89, 3.97, 19.858], [3.324, 2.096, 21.741], [5.852, 9.09, 21.543], [9.686, 3.845, 22.019], [0.558, 0.344, 23.494], [7.35, 9.365, 18.817], [8.574, 9.094, 21.733], [5.034, 2.744, 17.822], [2.641, 7.757, 16.806], [4.436, 7.348, 22.031], [1.827, 3.027, 18.967], [8.253, 7.343, 23.55], [2.998, 3.845, 23.553], [9.357, 7.417, 19.999], [5.81, 3.847, 23.502], [8.468, 2.254, 18.247], [8.251, 3.845, 23.545], [1.849, 9.094, 23.127], [0.468, 10.416, 14.993], [0.556, 7.345, 23.494], [9.147, 5.044, 14.315], [7.414, 5.118, 18.22], [9.297, 5.711, 18.941], [3.186, 0.953, 17.11], [0.669, 6.968, 16.797], [0.6, 5.589, 21.537], [3.507, 5.576, 18.318], [1.85, 5.593, 23.125], [7.105, 5.595, 23.126], [1.949, 5.886, 15.353], [4.465, 0.386, 19.843], [6.168, 4.097, 16.0], [9.687, 0.346, 22.021], [3.322, 9.098, 21.741], [2.998, 0.346, 23.556], [3.322, 5.597, 21.739], [0.597, 2.093, 21.539], [8.253, 0.344, 23.548], [4.438, 0.346, 22.032], [4.554, 7.508, 19.699], [9.262, 9.04, 18.811], [2.208, 4.917, 19.694], [5.57, 9.228, 19.515], [4.438, 3.847, 22.03], [4.152, 3.846, 19.904], [2.532, 4.519, 14.077], [3.707, 6.378, 13.458], [0.599, 9.09, 21.539], [8.57, 2.094, 21.733], [1.851, 2.094, 23.125], [2.996, 7.345, 23.554], [5.41, 4.664, 17.99], [2.352, 8.748, 14.089], [5.23, 6.441, 16.842], [3.992, 7.306, 17.914], [6.172, 1.046, 15.99], [1.99, 1.923, 15.925], [10.336, 7.601, 14.904], [3.228, 7.377, 15.009], [6.063, 7.055, 15.374], [0.519, 1.426, 17.095], [6.222, 6.244, 13.816], [7.892, 1.466, 16.721], [9.738, 3.24, 14.214], [0.563, 8.922, 14.023], [1.031, 3.041, 14.647], [9.346, 7.379, 17.617], [4.919, 8.428, 15.16], [8.362, 7.866, 12.912], [8.557, 2.831, 15.644], [0.485, 9.199, 17.441], [8.85, 6.823, 14.192]]}, "structure_after_r2SCAN": {"cell_angstrom": [10.5, 10.5, 29.0], "elements": "O O Si O O O O O O O Si O O O Si Si O O Si Si O O Si Si O O Si O Si Si O Si Si Si Si Si O Si Si O Si O Si O O O O O Si O O O O O O Si O O O O O O O Si O O Si O O O O O O Hf Hf Hf O O O Hf O O O O O Hf O O O Hf Hf Hf O O O Hf O O O O O Hf O O O O O O O Hf O O O O Hf O Hf O O Hf Hf O O O Hf O O O O O Hf O Hf Hf Hf Hf O Hf O O O Hf O Hf O O Al O Ga O Ga Al O O Ga Ga Al O O O O O O Al", "tags": "10100010110100101111011010000011100011111111101011110000100000100001011122112221211122111112122221211212212122121111121221112222222111121112222111111111111111111111", "positions_angstrom": [[8.82, 8.767, 10.339], [10.096, 2.97, 6.368], [3.267, 9.813, 13.229], [10.276, 7.886, 8.491], [8.275, 9.634, 7.848], [0.673, 5.413, 7.61], [8.114, 4.612, 10.759], [6.567, 9.819, 5.703], [1.038, 6.232, 10.057], [5.401, 0.378, 10.706], [7.968, 6.648, 6.717], [8.016, 6.684, 15.524], [10.433, 0.871, 7.912], [6.603, 4.826, 8.709], [7.974, 8.817, 11.714], [10.237, 1.318, 6.358], [1.812, 5.034, 12.389], [4.81, 4.104, 13.426], [5.318, 1.814, 11.508], [0.932, 10.081, 11.464], [8.426, 7.992, 5.861], [2.577, 4.189, 10.021], [5.251, 5.584, 12.831], [3.906, 7.888, 8.267], [4.458, 9.165, 12.404], [9.047, 0.356, 5.733], [1.273, 0.52, 8.743], [5.052, 3.951, 6.887], [8.095, 9.594, 6.235], [8.754, 8.41, 8.8], [5.606, 5.472, 11.244], [5.119, 9.284, 10.921], [3.117, 2.676, 9.97], [2.573, 0.771, 6.204], [4.541, 2.48, 7.338], [5.128, 10.182, 6.368], [2.324, 0.041, 12.175], [8.942, 1.209, 11.896], [10.74, 10.322, 16.327], [1.32, 6.026, 18.568], [6.556, 4.49, 10.326], [8.046, 10.385, 12.173], [1.36, 4.87, 10.865], [4.223, 8.565, 9.754], [0.086, 3.876, 11.101], [2.347, 10.496, 7.639], [5.754, 1.689, 13.062], [4.578, 6.407, 8.118], [9.227, 3.519, 10.309], [8.685, 2.001, 10.498], [6.488, 8.468, 11.153], [6.147, 2.974, 10.736], [7.896, 7.128, 8.286], [5.435, 1.147, 7.05], [3.135, 2.264, 6.542], [9.962, 4.317, 7.33], [10.496, 0.821, 11.811], [4.354, 2.448, 8.945], [2.32, 7.533, 8.028], [6.473, 6.124, 6.36], [8.878, 5.3, 6.607], [1.109, 0.936, 5.523], [0.433, 8.765, 12.203], [0.96, 6.769, 8.503], [9.624, 3.639, 8.777], [4.681, 8.892, 7.253], [5.628, 5.337, 7.51], [1.842, 1.81, 9.516], [3.78, 10.468, 5.444], [3.737, 2.284, 11.418], [8.776, 2.294, 13.049], [1.086, 9.889, 9.872], [6.363, 5.51, 21.366], [7.617, 2.008, 22.947], [8.46, 4.7, 16.068], [4.067, 1.948, 18.794], [9.086, 5.512, 21.552], [6.363, 2.008, 21.365], [6.325, 0.259, 23.322], [5.552, 2.694, 14.798], [6.324, 7.264, 23.322], [3.639, 2.923, 15.27], [3.633, 0.29, 14.497], [9.15, 10.292, 16.63], [1.071, 3.76, 23.314], [10.202, 7.26, 21.84], [10.253, 4.954, 16.94], [10.359, 0.218, 19.582], [5.054, 8.963, 17.576], [4.907, 10.14, 16.029], [10.628, 2.031, 18.835], [7.62, 9.006, 22.947], [10.371, 3.877, 19.689], [3.838, 2.011, 21.562], [6.366, 9.005, 21.364], [10.2, 3.76, 21.839], [1.071, 0.259, 23.314], [7.761, 9.279, 18.683], [9.087, 9.009, 21.554], [5.311, 2.734, 17.515], [2.952, 7.656, 16.699], [4.95, 7.263, 21.852], [2.227, 2.924, 18.788], [8.767, 7.258, 23.37], [3.512, 3.76, 23.374], [9.827, 7.322, 19.849], [6.324, 3.762, 23.322], [8.83, 2.118, 18.134], [8.765, 3.76, 23.366], [2.362, 9.009, 22.947], [0.613, 10.254, 14.774], [1.07, 7.26, 23.314], [9.364, 4.943, 14.175], [7.74, 5.021, 18.122], [9.623, 5.603, 18.827], [3.539, 0.827, 17.031], [0.962, 6.839, 16.668], [1.114, 5.504, 21.358], [3.828, 5.548, 18.27], [2.364, 5.508, 22.946], [7.619, 5.51, 22.947], [2.214, 5.74, 15.289], [4.942, 0.346, 19.664], [6.483, 4.132, 15.843], [10.201, 0.261, 21.841], [3.835, 9.012, 21.561], [3.511, 0.261, 23.376], [3.836, 5.512, 21.56], [1.11, 2.008, 21.36], [8.767, 0.259, 23.369], [4.952, 0.261, 21.853], [5.009, 7.418, 19.557], [9.661, 8.941, 18.681], [2.504, 4.812, 19.554], [5.984, 9.156, 19.35], [4.952, 3.762, 21.85], [4.619, 3.744, 19.706], [2.724, 4.394, 13.972], [3.882, 6.315, 13.348], [1.112, 9.005, 21.359], [9.084, 2.009, 21.553], [2.364, 2.01, 22.946], [3.51, 7.26, 23.375], [5.718, 4.625, 17.934], [2.479, 8.568, 13.974], [5.53, 6.38, 16.756], [4.318, 7.247, 17.813], [6.443, 0.944, 15.864], [2.338, 1.667, 15.675], [10.54, 7.406, 14.778], [3.466, 7.276, 14.902], [6.315, 6.957, 15.265], [0.858, 1.278, 16.868], [6.429, 6.177, 13.7], [8.185, 1.368, 16.603], [9.971, 3.138, 14.069], [0.702, 8.727, 13.888], [1.276, 2.889, 14.438], [9.644, 7.258, 17.502], [5.161, 8.335, 15.022], [8.471, 7.824, 12.863], [8.864, 2.752, 15.573], [0.782, 9.084, 17.232], [9.037, 6.709, 14.059]]}, "run_times": ["melt and quench of 2 cells with the learned potential PET-MAD, 64 runs (164 atoms): 2,013 to 5,082 s each on 4 vCPUs (AMD EPYC, Intel Xeon).", "r²SCAN relaxation, 128 runs (164 atoms): 107 to 628 s each on 16 vCPUs (AMD EPYC, Intel Xeon).", "HSE06 single point, 4 runs (164 atoms): 346 to 918 s each on 16 vCPUs (AMD EPYC, Intel Xeon)."]}